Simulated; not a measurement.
{"formula": "MnTe", "space_group": "P6_3/mmc", "property": "altermagnetism and spin splitting", "method": {"name": "r²SCAN+rVV10", "program": "dft", "known_error": "Its classing of a given order agreed with a second analysis for all 137 antiferromagnets in our tests, and r²SCAN overstated the largest splitting by 40% in the one metal that we set against photoemission (Yang et al., arXiv:2405.12575)."}, "notes": ["In the calculated order, spins are opposed in all of the Mn–Mn pairs at 3.29 Å and in none at 4.11 Å. The real crystal's pattern can be another.", "A mean splitting is over a k-mesh with points where symmetry allows no splitting, which in our tests made it typically 5% too low, and can hide most of a small one.", "The search can miss an order that alternates from cell to cell, which would be no altermagnet. In our tests on 166 altermagnets that such a search had put below all other sorts of order, a missed one cut that lead by over 25% in a quarter of them, and lay below the altermagnet in two.", "The remaining notes are on the crystal's structure and ground state.", "A real form can lie above another if it is made at high pressure or temperature. DFT can also misrank two forms, as r²SCAN puts rutile above anatase, and hcp Co above bcc.", "Without a U, the gap in r²SCAN+rVV10 of a compound with moments on an open d shell can be several times too narrow.", "With spin–orbit coupling a gap in r²SCAN+rVV10 is usually too narrow, so it needn't be nearer the real one than the gap without.", "r²SCAN+rVV10 can choose the wrong magnetic order, or give one to a crystal that really has none."], "structure": {"cell": {"a": 4.109, "c": 6.577}, "sites": [["Mn", "2a", 0, 0, 0], ["Te", "2c", "1/3", "2/3", 0.25]], "relaxed_in": "r²SCAN+rVV10", "starting_structure": "a measured one from the Crystallography Open Database"}, "values": {"is_altermagnet": true, "largest_spin_moment_within_a_sphere_μB": 4.35, "wave_type": "g", "mean_splitting_in_the_top_1_eV_of_filled_states_eV": 0.267, "mean_splitting_in_the_bottom_1_eV_of_empty_states_eV": 0.039, "largest_splitting_in_those_filled_states_eV": 1.179, "is_clearly_below_other_sorts_of_order": true, "best_other_order_less_best_altermagnet_meV_per_magnetic_atom": 40}, "measured": ["Measured: ordered moment 5 μB (NiAs type, for Mn).", "Measured: ordered moment 4.8 μB (hexagonal NiAs type, for Mn, neutron diffraction)."], "ground_state": {"method": "r²SCAN+rVV10", "program": "dft", "energy_above_hull_meV_per_atom": 12, "magnetic_order": "antiferromagnetic"}, "notes_on_the_results": {"notes": ["It is an altermagnet, of g-wave type. No translation or inversion takes one spin's atoms to the other's, but a sixfold screw rotation does. So the two spins' bands are split, with a sign that changes across four surfaces through Γ. Of the orders that were searched, the best that isn't an altermagnet lies 40 meV per Mn higher. That compares the best order of each sort on the structure and k-points of the search's rougher runs, and so leaves out what each gains by relaxing.", "The splittings leave out spin–orbit coupling, and are between each band and the same band of the other spin at its k-point. The largest splitting found in the top 1 eV of the filled states is 1.18 eV, between −2.01 and −0.83 eV from the valence top, at a point near k = (0.31, 0, 0.38). Bands are paired in order of energy, which understates a splitting where they cross. Here k is in the reciprocal axes of the conventional cell.", "The remaining notes are on the crystal's structure and ground state.", "The crystal lies 12 meV per atom above another structure of this formula, one from our own calculations in space group P4/nmm."]}}